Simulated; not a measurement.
{"film": "amorphous InGaZnO₄ (cooled at 270 K/ps)", "defect": "one H in an oxygen vacancy", "series": "Single H atoms in oxygen vacancies in amorphous InGaZnO₄ (cooled at 270 K/ps), from site to site", "method": "Plane-wave PAW DFT in our DFT code, at the one k-point (¼, ¼, ¼) and at the film's own fixed lattice. r²SCAN found the structures, with the middle of a smooth cutoff at 330 eV in the searches and then at 540 eV. HSE06, DD-PBE0 and HISS are single points at those structures, at 510 eV. DD-PBE0 has 1/ε∞ = 0.279 of exact exchange, by the film's calculated ε∞, and HISS is a double range-separated hybrid. An even number of electrons was relaxed without spin, and then tested for a lower magnetic state in r²SCAN, but in the hybrids only at saddles with a narrow gap. \"HSE06, relaxed\" is no single point, but has each structure converged again in HSE06. At each charge DFT relaxed starting structures about the site, and for a full shell that stayed there a learned potential proposed more. The lowest form at the site was taken, which needn't be the lowest in the cell. Where hops were searched, it then settled, step by step, into any lower minimum that it reaches with its electrons kept, either over less than 0.2 eV or, if that minimum is no hop away, by a way no higher than its lowest hop. Values are for the settled form unless they say otherwise. Only forms with the H on metal were searched, and a hydroxyl beside trapped electrons may lie lower. Further electrons count as the defect's if a metal within 4.2 Å of the H has a good share of them, so their trap may be a new bond beside it. Some starts at −1 moved metals or an O by 1 to 3 Å to make room for one, and how fast such a form arises is unknown. The learned potential followed up only the first round of those starts, and only where that gave a new or lower form. A formation energy has the Fermi level at the conduction edge, counts O from ½O₂ and H from ½H₂ at rest, and has Kumagai and Oba's correction for a charge's images. A level (q/q′) is the Fermi level at which those charges tie. Levels are counted from the same method's conduction edge in the perfect cell, with its atoms at rest, so a negative one is in the gap and a positive one in the band. That edge is at Γ, from a 2×2×2 mesh. Electrons that spread over more than a quarter of the atoms are the band's, and give no value. Atoms' shares and charges, lengths and harmonic wavenumbers are r²SCAN's. A free energy adds the ideal gas and three modes for each atom that comes or goes, and no other change in the film's vibrations or edges. To see whether the glass itself had relaxed, each full shell's form was undone, with any missing O put back in the best of up to 25 holes. A form one hop away wasn't, and may include such a gain. It's the end of one of the lowest few hops, and others may end lower. In, Ga and Zn count as bonded to O within 2.65, 2.35 and 2.5 Å, and to H within 2.45, 2.2 and 2.25. A bond to O is broken or made if it passes that by 0.15 Å on both sides. Coordinates are in Å from the O, the vacant site, the H or the middle of two H.", "film's_making": "The film is modelled by 8 cubic, periodic and stoichiometric cells of 168 atoms, with no surface and no hydrogen of their own. A learned potential cooled each from a melt, at 270 K/ps from 1,900 to 700 K, at no pressure. r²SCAN relaxed the cells to zero pressure, though a cube keeps a shear stress of about 1 GPa, and aged them: it put a vacancy (neutral, and +2) or a proton at each O, or a hydride beside each metal atom, relaxed, undid that and relaxed again, and kept any form that was over 0.04 eV lower with no O–O or metal–metal bond. A wider search can still find lower ones. A sputtered or ALD film isn't made so, and its structure may differ.", "known_errors": "At 34 sites r²SCAN's search was repeated with twice the effort and another seed. Of their 60 forms, 49 kept their energy within 0.05 eV. Seven came out lower, by up to 0.4 eV (about 30% of r²SCAN's gap), and four higher, by up to 0.75. Forms in five compositions were relaxed again in cells eight times as large, in r²SCAN at the lower cutoff and with no new search. Some bare vacancies then gave their electrons to the band, and fell by 0.4 to 1.5 eV (30% of r²SCAN's gap or more), so the small cell can hold forms that a film wouldn't. They were all three neutral ones whose filled level lay within 0.3 eV of the conduction edge, three of 13 from there to 0.7, and seven of nine at +1 within 0.6, but none of 13 deeper forms. With electrons kept at the defect, 39 levels moved by 0.05 eV (root mean square; 4% of that gap), and 81 formation energies by 0.06, but 20 others, in which more than five atoms move over 0.5 Å, by 0.18 (15%). At the same structures, 16 r²SCAN levels differed in VASP by 0.04 eV, and 40 formation energies by 0.07 (root mean squares; 3 and 5% of the gap). From each method's conduction edge, 29 levels lay on average 0.57 eV higher in r²SCAN than in the RPA with G₀W₀'s edge, and 0.40 higher in HSE06 (19 and 14% of G₀W₀'s gap). DD-PBE0's and HISS's differed from the RPA's by 2 and 5% of it (root mean squares), though their gaps are 17% wider. Those tests were made before starts that rearrange the film were added at −1. With about twice the starts, that form's energy then stayed within 0.05 eV at 11 of 16 sites, fell at two, by up to 0.7 eV (about half of r²SCAN's gap), and rose at three, by up to 0.5. In cells eight times as large, 20 forms with two electrons trapped beside one H were relaxed again too. Five of the nine whose filled level lay over r²SCAN's conduction edge or within 0.3 eV of it gave them to the band, but none of 11 deeper ones. With their electrons kept, their levels moved by 0.05 eV (root mean square; 3% of r²SCAN's gap). ", "lab_check": "We found no measured thermodynamic level or formation energy of this defect in an amorphous film, so those and their trends with composition are unchecked. In crystalline ZnO, r²SCAN makes H on an O site a shallow donor, as is observed. Five of hydrogen's harmonic wavenumbers in crystalline ZnO and In₂O₃ were 5.3% from measured ones in r²SCAN (root mean square, with the stretches' anharmonicity taken out), which just misses our bar of 5%. This defect's two were 8% low and 5% high. HSE06's gap of amorphous InGaZnO₄ is 21% under measured ones, and DD-PBE0's and HISS's are 8 to 9% over.", "cell": {"atoms": "In24 Ga24 Zn24 O96", "side_Å": 12.9, "film's_density_g/cm³": 5.75}, "site": "cell 7, site 137 (In2Zn2), an O that was chosen at random, apart from its cell's others", "that_O_in_the_perfect_film": {"its_metals_(and_how_many_O_each_has)": "Zn at 1.98 Å (6 O), Zn at 2.00 Å (4 O), In at 2.17 Å (5 O), In at 2.18 Å (6 O)", "Bader_charge_e": -1.29, "electron's_potential_energy_over_the_mean_at_O_eV": -0.07, "atoms_within_3.5_Å_xyz": "O 0.00 0.00 0.00; Zn -1.55 1.21 -0.13; Zn 0.21 -1.33 -1.48; In 1.96 0.80 0.47; In -0.42 -0.76 2.00; O 1.79 -0.73 2.02; O -0.51 2.83 0.70; O -2.35 0.41 1.87; O -1.50 -2.38 1.21; O 1.81 2.00 -1.46; O 1.06 -2.88 -0.60; O -1.22 2.06 -2.09; O 3.07 -0.34 -0.83; O 1.15 -0.59 -2.99; O -3.18 -0.38 -0.94; Zn 1.90 -2.51 1.18; Ga 2.47 0.48 -2.40; O 0.09 0.86 3.38; O -1.33 -2.27 -2.30"}, "cell's_gap_eV": {"r²SCAN": 1.48, "HSE06": 2.6, "DD-PBE0": 3.58, "HISS": 3.5, "HSE06, relaxed": 2.66}, "calculated_static_permittivity_in_the_correction": 12.3, "charges": [{"charge": "+1", "starting_structures": "28", "hydrogen_is": "H on metal", "hydrogen": [{"nearest_O_Å": 2.825, "its_metals": "Zn at 1.78 Å (3 O), Zn at 1.85 Å (5 O), In at 2.28 Å (5 O)", "Bader_charge_e": -0.48}], "from_the_chosen_site_Å": 0.45, "film's_change": {"furthest_move": "In by 1.40 Å", "move_over_0.5_Å": "1 In and 2 O", "bonds_broken": "2 In–O and 1 Ga–O", "bonds_made": "2 In–O and 1 Zn–O"}, "atoms_within_3.5_Å_xyz": "H 0.00 0.00 0.00; Zn 0.47 -1.17 -1.25; Zn -1.30 1.32 0.08; In -0.07 -0.54 2.22; O -1.19 -2.13 1.43; O -1.99 0.60 2.05; O -2.88 -0.19 -0.69; O -0.99 2.16 -1.83; O 1.35 -2.70 -0.40; O -0.25 2.91 0.89; O 2.10 -0.46 2.23; O 1.43 -0.40 -2.72; O -1.05 -2.12 -2.07; O 3.30 -0.26 -0.51; O 2.05 2.30 -1.37; Ga 2.65 0.69 -1.99; Zn 2.20 -2.23 1.33; In -3.03 -1.25 1.15", "H's_wavenumbers_cm⁻¹": [1148, 800, 723], "formation_energy_eV": {"r²SCAN": 2.91, "HSE06": 2.99, "DD-PBE0": 3.44, "HISS": 3.61, "HSE06, relaxed": 3.02}, "of_which_the_images'_correction_in_r²SCAN_eV": 0.08, "to_add_for_a_free_energy_eV": {"for its O, against 0.2 bar of O₂": {"100 °C": -0.39}, "for its H, against 0.05 bar of H₂": {"100 °C": 0.28}, "note": "Those two gases can't be in equilibrium together. In H₂, water sets a far lower potential for O, which wasn't calculated."}}, {"charge": "0", "starting_structures": "10, of which 8 gave electrons to the conduction band", "hydrogen_is": "H on metal", "hydrogen": [{"nearest_O_Å": 2.79, "its_metals": "Zn at 1.73 Å (3 O), Zn at 1.76 Å (4 O), In at 2.41 Å (5 O)", "Bader_charge_e": -0.48}], "trapped_electrons": {"of_the_highest_filled_level": "In with 4 O has 33% (and gains 0.53 e), In with 5 O has 5% (and gains 0.06 e)", "closest_of_those_metals": "In–In at 3.50 Å, against 3.52 in the perfect film"}, "from_the_chosen_site_Å": 0.55, "film's_change": {"furthest_move": "O by 2.09 Å", "move_over_0.5_Å": "4 O and 1 In", "bonds_broken": "2 In–O and 1 Zn–O", "bonds_made": "1 In–O and 2 Zn–O"}, "trapped_electrons'_Kohn–Sham_level_eV": {"r²SCAN": -0.43, "HSE06": -1.0, "DD-PBE0": -1.88, "HISS": -1.58, "HSE06, relaxed": -0.96}, "formation_energy_eV": {"r²SCAN": 5.76, "HSE06": 5.82, "DD-PBE0": 5.92, "HISS": 6.44, "HSE06, relaxed": 5.8}}, {"charge": "−1", "starting_structures": "104, of which 76 gave electrons to the conduction band, 6 trapped their charge elsewhere in the film and 3 went to another place or bonding", "hydrogen_is": "H on metal", "hydrogen": [{"nearest_O_Å": 2.869, "its_metals": "Zn at 1.76 Å (3 O), Zn at 1.78 Å (5 O), In at 2.39 Å (5 O)", "Bader_charge_e": -0.48}], "trapped_electrons": {"of_the_highest_filled_level": "In with 2 O has 33% (and gains 0.95 e)"}, "from_the_chosen_site_Å": 0.52, "film's_change": {"furthest_move": "O by 1.49 Å", "move_over_0.5_Å": "1 O, 2 In and 1 Ga", "bonds_broken": "3 In–O", "bonds_made": "1 In–O and 1 Ga–O"}, "atoms_within_3.5_Å_xyz": "H 0.00 0.00 0.00; Zn 0.53 -1.19 -1.18; Zn -1.18 1.33 0.10; In -0.08 -0.51 2.33; O -1.14 -2.11 1.57; O -1.94 0.64 2.09; O -2.87 -0.24 -0.67; O -0.89 2.17 -1.81; O 1.39 -2.69 -0.31; O -0.12 2.90 0.90; O 1.51 -0.44 -2.65; O -0.99 -2.10 -2.08; O 2.03 -0.61 2.32; In -2.93 -1.29 1.18; O 2.17 2.30 -1.43; O 3.43 -0.18 -0.50", "H's_wavenumbers_cm⁻¹": [1296, 798, 687], "trapped_electrons'_Kohn–Sham_level_eV": {"r²SCAN": -0.17, "HSE06": -0.71, "DD-PBE0": -1.55, "HISS": -1.15, "HSE06, relaxed": -0.86}, "formation_energy_eV": {"r²SCAN": 4.94, "HSE06": 4.61, "DD-PBE0": 4.29, "HISS": 4.84, "HSE06, relaxed": 4.56}, "of_which_the_images'_correction_in_r²SCAN_eV": 0.12, "to_add_for_a_free_energy_eV": {"for its O, against 0.2 bar of O₂": {"100 °C": -0.39}, "for its H, against 0.05 bar of H₂": {"100 °C": 0.29}, "note": "Those two gases can't be in equilibrium together. In H₂, water sets a far lower potential for O, which wasn't calculated."}}], "level_(+1/−1)_from_the_conduction_edge_eV": {"r²SCAN": 1.01, "HSE06": 0.81, "DD-PBE0": 0.43, "HISS": 0.61, "HSE06, relaxed": 0.77}, "stable_charge_at_the_conduction_edge,_before_any_hop": {"r²SCAN": "+1", "HSE06": "+1", "DD-PBE0": "+1", "HISS": "+1", "HSE06, relaxed": "+1"}, "those_methods_agree_on_it": true, "formation_energy_of_this_site's_vacancy_with_no_H,_before_any_settling_elsewhere,_by_charge_eV": {"+2": {"r²SCAN": 3.06, "HSE06": 3.42, "DD-PBE0": 4.33, "HISS": 4.62, "HSE06, relaxed": 3.43}, "0": {"r²SCAN": 3.86, "HSE06": 3.72, "DD-PBE0": 3.81, "HISS": 4.24}}, "energy_of_filling_it_from_H₂,_for_each_H,_with_electrons_at_the_conduction_edge_eV": {"from charge 0 to +1": {"r²SCAN": -0.95, "HSE06": -0.72, "DD-PBE0": -0.37, "HISS": -0.63}, "from charge +2 to +1": {"r²SCAN": -0.14, "HSE06": -0.43, "DD-PBE0": -0.89, "HISS": -1.01, "HSE06, relaxed": -0.42}}, "notes": ["At charge +1, the film doesn't go back once the defect is undone, but in r²SCAN stays 0.28 eV over where it began.", "At charge 0, in r²SCAN, the highest filled level lies over the conduction edge or within 0.6 eV of it, so in a larger cell the band may take its electrons.", "At charge 0, the form given is a separate and much higher structure, and not the lowest charge's form with one electron fewer, so no level is taken from it.", "At charge −1, in r²SCAN, the highest filled level lies over the conduction edge or within 0.3 eV of it, so in a larger cell the band may take its electrons.", "At charge −1, a start whose charge was trapped further off, and so doesn't count as this defect's, lay 0.1 eV lower in the search."], "note_on_the_runs": "A run of rough relaxations has up to four, with the time of all and the steps of the longest.", "run_times": ["rough r²SCAN relaxations of a search, in our DFT code, 20 runs (168 atoms): 44 to 666 s each on 8 vCPUs (AMD EPYC).", "relaxations with a learned potential, and not DFT (168 atoms): 7 s on one shared H100.", "rough r²SCAN relaxations of a search, in our DFT code, 48 runs (168 atoms): 110 to 4,970 s each on 4 vCPUs (AMD EPYC, AMD EPYC 9755, Intel Xeon).", "r²SCAN relaxation and single point, in our DFT code, 4 runs (168 atoms): 274 to 503 s each on 8 vCPUs (AMD EPYC, AMD EPYC 9755, Intel Xeon).", "single points in HSE06, DD-PBE0, HISS, with the search for lower states, in our DFT code, 2 runs (168 atoms): 37 to 48 s each on one H200.", "HSE06 relaxation and single point, in our DFT code, 2 runs (168 atoms): 21 to 29 s each on one H200.", "r²SCAN force constants by finite differences, in our DFT code, 3 runs (168 atoms): 217 to 309 s each on 8 vCPUs (AMD EPYC, AMD EPYC 9755).", "single points in HSE06, DD-PBE0, HISS, with the search for lower states, in our DFT code, 2 runs (168 atoms): 41 to 97 s each on one H100.", "HSE06 relaxation and single point, in our DFT code, 2 runs (168 atoms): 23 to 47 s each on one H100.", "the molecule O₂ in each method, in our DFT code (2 atoms): 69 s on one H200.", "the molecule H₂ in each method, in our DFT code (2 atoms): 52 s on one H200.", "r²SCAN relaxation and single point, in our DFT code (168 atoms): 13 s on one H200.", "single points in r²SCAN, HSE06, DD-PBE0, HISS, with the search for lower states, in our DFT code (168 atoms): 123 s on one H200.", "single points in HSE06, with the search for lower states, in our DFT code (168 atoms): 37 s on one H200."]}